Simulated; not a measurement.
{"formula": "Sr2YCu2FeO7", "space_group": "Ima2", "property": "surface energy and band edges", "of": {"face": "(1 1 0)", "terminations": ["half a plane of O, with Y at 0.99 Å beneath it as cut", "Cu, with SrO at 0.34 Å, half a plane of O at 0.64 Å and O at 1.14 Å beneath it as cut"]}, "method": {"name": "r²SCAN+U (U = 2.5 eV on Fe) on a slab", "program": "dft"}, "notes": ["The cut isn't flat, but goes round some atoms.", "The cut breaks 12.6 Sr–O (2.50 to 2.76 Å), 6.3 Cu–O (1.93 Å) and 6.3 Y–O (2.40 to 2.43 Å) bonds per nm², for the two new faces together.", "The slab's two sides differ, so its energy and stress are their means, and any pair of numbers is in the order of the terminations.", "With a U, the d or f electrons at a face may have several states, and no other was sought.", "The slab is bare and stoichiometric. A learned potential (PET-OMat) chose its cut.", "The remaining notes are on the crystal's structure and ground state.", "r²SCAN binds monovalent Cu in oxides too weakly against divalent Cu and the metal, by about 0.1 eV for each Cu atom in our test against measurement. So it makes Cu₂O unstable against CuO and Cu, though the real one is stable.", "r²SCAN+U can choose the wrong magnetic order, or give one to a crystal that really has none."], "caution": "Some of these results are doubtful; see the notes after them.", "structure": {"cell": {"a": 22.99, "b": 5.452, "c": 5.377}, "sites": [["Sr", "8c", 0.1499, 0.0134, 0], ["Y", "4a", 0, 0, 0.0032], ["Cu", "8c", 0.0713, 0.5004, 0.0035], ["Fe", "4b", 0.25, 0.5669, 0.9555], ["O", "4b", 0.25, 0.6138, 0.6028], ["O", "8c", 0.0615, 0.2471, 0.251], ["O", "8c", 0.0644, 0.748, 0.2558], ["O", "8c", 0.1743, 0.0394, 0.5213]], "relaxed_in": "r²SCAN+U (U = 2.5 eV on Fe)", "starting_structure": "a calculated one from the Materials Project", "slab": {"atoms": 78, "thickness_A": 15.9, "surface_cell": {"a": 5.38, "b": 12.12, "gamma": 77.2}}}, "values": {"mean_surface_energy_J_per_m2": null, "ionisation_energy_eV": null, "electron_affinity_eV": null}, "ground_state": {"method": "r²SCAN+U", "program": "dft", "energy_above_hull_meV_per_atom": 7, "magnetic_order": "antiferromagnetic"}, "notes_on_the_results": {"notes": ["As cut, the slab has an electric field inside, from a polar cut or from charge that passes between its sides, and it wasn't relaxed. Another termination of this face needn't have one. Such a field tilts a slab's levels, and makes its energy depend on its thickness. So its figures are unreliable, and none is given as a value.", "The remaining notes are on the crystal's structure and ground state.", "Learned potentials relaxed some other structures of this formula and put them higher, and DFT didn't calculate them, so one may still be lower.", "The crystal has moments on Cu, which has no U, and in our tests on such compounds the gap in r²SCAN+U was typically a third of HSE06's."], "on_the_method": {"known_error": "None applies, since it gives no value."}}, "run_times": {"this_property": ["The learned potential PET-OMat, first guess at the structure, which DFT may not use (26 atoms): 6 s on 4 vCPUs (AMD EPYC).", "The learned potential PET-OMat, screening and relaxations of candidate slabs, 9 runs: from 10 s (at most 96 atoms) to 5.7 min (at most 200 atoms, 8 faces) on 16 vCPUs, summing to 18 min.", "r²SCAN+U single point, 28 runs (spin-polarised): from 29 s (26 atoms, 88 k-points) to 37 min (104 atoms, 32 k-points, cell with vacuum) on 16 vCPUs, summing to 5.0 h.", "r²SCAN+U single point, 7 runs (spin-polarised, cell with vacuum): from 19 min (130 atoms, 40 k-points) to 31 min (156 atoms, 32 k-points) on 32 vCPUs (Intel Xeon), summing to 2.9 h.", "r²SCAN+U relaxation in a fixed cell, 6 runs (spin-polarised, cell with vacuum): from 2.7 min (104 atoms, 6 k-points, 6 steps) to 22 min (78 atoms, 21 k-points, 5 steps) on 16 vCPUs, summing to 61 min.", "r²SCAN+U relaxation in a fixed cell, 3 runs (spin-polarised, cell with vacuum): from 13 min (130 atoms, 21 k-points, 6 steps) to 21 min (156 atoms, 15 k-points, 5 steps) on 32 vCPUs (Intel Xeon), summing to 54 min.", "HSE06 single point with band energies (26 atoms, 25 k-points, bands at 6 k-points, spin-polarised): 1.9 min on 16 vCPUs (AMD EPYC).", "r²SCAN+U single point with band energies (26 atoms, 25 k-points, bands at 1 k-point, spin-polarised): 94 s on 4 vCPUs (Intel Xeon).", "r²SCAN+U single point with band energies (156 atoms, 32 k-points, bands at 17 k-points, spin-polarised, cell with vacuum): 54 min on 32 vCPUs (Intel Xeon).", "r²SCAN+U single point with band energies (26 atoms, 64 k-points, bands at 1 k-point, spin-polarised): 41 s on 16 vCPUs (Intel Xeon).", "HSE06 single point (78 atoms, 8 k-points, spin-polarised, cell with vacuum): 45 min on 16 vCPUs (Intel Xeon).", "HSE06 single point, 2 runs (spin-polarised, cell with vacuum): 14 min (78 atoms, 8 k-points) and 32 min (104 atoms, 6 k-points) on 32 vCPUs (Intel Xeon).", "Together these used 290 vCPU-hours.", "These runs were for 7 cuts of its faces together."]}}